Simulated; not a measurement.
{"formula": "Na2CaZn2S4", "space_group": "C2/m", "property": "relaxed structure and formation energy", "method": {"name": "r²SCAN", "program": "dft", "known_error": "On compounds other than oxides and halides in our tests, it missed measured formation enthalpies by 0.06 eV per atom and volumes by 1.6% on average. Its competing phases and elements may have used any of our builds. Put on one zero, their energies agreed within 0.13 meV per atom in nine of ten, but about one magnetic run in fifty ended in another state."}, "notes": ["A learned potential took the relaxation's first steps, and DFT finished it. No distortion of lower symmetry was looked for, except any that an order of spins or orbitals brings, so the crystal may be unstable against one.", "The hull is built from a list of measured and predicted phases of these elements, in the same method. Most of those were relaxed by a learned potential and then loosely by DFT, which in a few left the potential's cell as it was.", "A label such as S1 counts that element's sites, in the structure's order.", "The formation energy is relative to bcc Na, fcc Ca, hcp Zn and orthorhombic S₈.", "Our list of phases has no other structure of this formula, so none was compared.", "The gap in r²SCAN is typically 20 to 30% too narrow, by our tests."], "values": {"formation_energy_eV_per_atom": -1.363, "energy_above_hull_meV_per_atom": 62, "cohesive_energy_eV_per_atom": 3.47, "band_gap_eV": 2.77, "gap_is_direct": false, "least_direct_gap_eV": 2.89, "density_g_per_cm3": 2.89, "volume_Å3_per_atom": 22.05, "magnetic_order": "none", "dimensions_of_bonding": 3, "is_polar": false, "nearest_neighbours_Å": {"Zn–S": 2.26, "Ca–S": 2.79, "Na–S": 2.83}, "neighbours": {"Na": "6 S (2 at 2.83, 2 at 2.95 and 2 at 3.50 Å), 1 Na at 3.27 Å and 3 Zn (1 at 3.50 and 2 at 3.51 Å) [distorted NaS₆ trigonal prism; 1 more S at 4.03 Å]", "Ca": "6 S (4 at 2.79 and 2 at 2.95 Å) [CaS₆ octahedron, angles 85 to 95°]", "Zn": "4 S (1 at 2.26 and 3 at 2.41 Å) [ZnS₄ tetrahedron, angles 104 to 115°]", "S1": "3 Zn at 2.41 Å, 1 Ca at 2.95 Å and 2 Na at 2.95 Å", "S2": "1 Zn at 2.26 Å, 2 Ca at 2.79 Å and 4 Na (2 at 2.83 and 2 at 3.50 Å)"}, "shortest_distances_of_other_pairs_Å": {"Zn–Zn": 2.98, "Ca–Zn": 3.33, "Na–Ca": 3.75, "Ca–Ca": 3.87}, "lowest_mixture_of_other_formulas": [{"formula": "Na4Zn3S5", "space_group": "Pnma", "share_of_atoms": 0.667, "formation_energy_eV_per_atom": -1.154, "structure_is_from": "the Materials Project"}, {"formula": "CaS", "space_group": "Fm-3m", "share_of_atoms": 0.222, "formation_energy_eV_per_atom": -2.461, "structure_is_from": "the Materials Project"}, {"formula": "ZnS", "space_group": "F-43m", "share_of_atoms": 0.111, "formation_energy_eV_per_atom": -0.982, "structure_is_from": "the Materials Project"}], "energy_above_that_mixture_meV_per_atom": 62}, "structure": {"cell": {"a": 15.236, "b": 3.866, "c": 7.874, "beta": 121.15}, "sites": [["Na", "4i", 0.1188, 0, 0.6855], ["Ca", "2a", 0, 0, 0], ["Zn", "4i", 0.3324, 0, 0.6293], ["S", "4i", 0.2244, 0, 0.272], ["S", "4i", 0.4975, 0, 0.2531]], "relaxed_in": "r²SCAN", "before_relaxation": {"source": "a calculated one from the Alexandria database", "space_group": "C2/m", "cell": {"a": 15.249, "b": 3.896, "c": 8.034, "beta": 121.14}, "sites": [["Na", "4i", 0.1203, 0, 0.6917], ["Ca", "2a", 0, 0, 0], ["Zn", "4i", 0.3335, 0, 0.6282], ["S", "4i", 0.2256, 0, 0.2757], ["S", "4i", 0.4941, 0, 0.2457]]}}, "notes_on_the_results": {"notes": ["Through its 6 S, Na shares faces with 3 Na, edges with 2 Na, 2 Ca and 3 Zn, and corners with 6 Ca and 4 Zn. Through its 6 S, Ca shares edges with 4 Na, 2 Ca and 4 Zn, and corners with 12 Na and 2 Zn. Through its 4 S, Zn shares edges with 3 Na, 2 Ca and 2 Zn, and corners with 4 Na, 1 Ca and 2 Zn (Zn–S–Zn 107°).", "No moments survive from a start with parallel spins.", "The band gap is indirect, from the zone-boundary point k = (0, 0, 0.5) to Γ. The least direct gap lies at Γ. Here k is in the reciprocal axes of the conventional cell."]}, "run_times": {"relaxation_and_ground_state": ["The learned potential PET-MAD, first guess at the structure, which DFT may not use (9 atoms): 14 s on 4 vCPUs (AMD EPYC).", "r²SCAN single point, 2 runs (9 atoms): 13 s (200 k-points) and 16 s (48 k-points, spin-polarised) on 4 vCPUs (Intel Xeon).", "r²SCAN relaxation (9 atoms, 48 k-points, 6 steps): 16 s on 4 vCPUs (Intel Xeon).", "r²SCAN single point with band energies, 2 runs (9 atoms, 48 k-points): 6 s (bands at 27 k-points) and 27 s (bands at 106 k-points) on 4 vCPUs (Intel Xeon).", "Together these used 6.1 vCPU-minutes."]}}